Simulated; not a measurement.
{"formula": "La3In4Ge", "space_group": "I4/mcm", "property": "dilute substitutional solute", "of": {"solute": "Ga"}, "method": {"name": "r²SCAN supercell, relaxed in a fixed cell and corrected for its strain", "program": "dft", "known_error": "In pure non-magnetic metals, plain r²SCAN missed 22 measured heats of solution by 0.13 eV on average and up to 0.5, 32 changes of volume by 0.6 Å³ and up to 3.8, with transition metals' the worst, and 18 bindings with a vacancy by 0.07 eV and up to 0.2, and all three heats at saturation were 0.3 to 0.7 eV too high; no compound was checked."}, "notes": ["One atom of Ga took the place of one of Ge or In or La in a supercell of 64 atoms that repeats every 12.3 Å, and the atoms were relaxed in the fixed cell. Each of four unlike sites was calculated.", "An element's sites are numbered in the order in which the structure lists them."], "structure": {"cell": {"a": 8.683, "c": 12.168}, "sites": [["La", "4a", 0, 0, 0.25], ["La", "8h", 0.166, 0.666, 0], ["In", "16l", 0.1423, 0.6423, 0.3149], ["Ge", "4c", 0, 0, 0]], "relaxed_in": "r²SCAN", "starting_structure": "a calculated one from the Materials Project"}, "values": {"replaces": "Ge", "heat_of_solution_from_its_element_eV": -0.56, "chemical_potential_of_the_replaced_atom_for_that_heat_from_its_element_eV": -0.89, "heat_of_solution_at_saturation_eV": 0.16, "change_of_volume_Å3_per_solute_atom": 2.6}, "ground_state": {"method": "r²SCAN", "program": "dft", "energy_above_hull_meV_per_atom": 10, "magnetic_order": "none"}, "notes_on_the_results": {"notes": ["Its heat of solution on Ge is −0.56 eV, counted from α-Ga (space group Cmce), so dissolving it gives off heat. That is for the growth of the host that favours the solute most, with a chemical potential, counted from the element at 0 K, of −0.89 eV for Ge, in equilibrium with solid La₄Ge₃ (structure by analogy), solid LaIn₂ from the Materials Project and solid La₂InGe₂ from the Materials Project. The heat would be −0.46 eV on In, 1.07 eV on La2 and 1.79 eV on La1, in the growth that favours each. At saturation the heat on Ge is 0.16 eV, with chemical potentials, counted from the elements at 0 K, of −0.71 eV for Ga and −0.89 eV for Ge, in equilibrium with solid La₄Ge₃ (structure by analogy), solid LaIn₂ from the Materials Project, solid La₂InGe₂ from the Materials Project and solid La₂Ga₃Ge from Alexandria. That heat depends on how stable solid La₄Ge₃ and solid La₂Ga₃Ge really are, for which only a predicted structure was used. The higher the heat at saturation, the less dissolves.", "With the Ga on Ge, relaxing moves the nearest atoms: 6 La by 0.11 Å outwards on average. The Ga stays on the site, and as nearest neighbours has 6 La at 3.14 to 3.36 Å. By the cell's stress and the host's bulk modulus, each atom of Ga would swell the crystal by 2.6 Å³, or 9% of a mean atom's volume. This state has no moments, and no run started with one on the solute.", "On In the Ga would change the volume by −7.4 Å³, and has 4 In at 2.81 to 3.55 Å and 5 La at 3.17 to 3.48 Å. On La2 it would change the volume by −8.6 Å³, ends 1.27 Å off the site, and has 2 Ge at 2.50 to 2.58 Å and 2 In at 2.86 Å. On La1 it would change the volume by −5.7 Å³, ends 0.96 Å off the site, and has 2 Ge at 2.49 Å and 1 In at 2.91 Å.", "No site between the atoms was calculated. Each cell was relaxed again after the Ga had been pushed 0.3 Å off its place, so that no symmetry could hold it. That lowered the cell's energy by 0.71 eV for the lone Ga on La2 and 0.52 eV for the lone Ga on La1, and the results above are for those forms. A lower form may still have been missed. Zero-point motion and the entropy of vibrations are left out."]}, "run_times": {"this_property": ["Choice of a supercell: 2 s on 16 vCPUs (AMD EPYC).", "r²SCAN single point, 9 runs: from 12 s (16 atoms, 300 k-points) to 5.9 min (64 atoms, 75 k-points) on 16 vCPUs (AMD EPYC), summing to 21 min.", "r²SCAN relaxation in a fixed cell, 14 runs (64 atoms, 16 k-points): from 43 s (5 steps) to 4.9 min (13 steps) on 16 vCPUs, summing to 29 min.", "Together these used 13 vCPU-hours.", "Its runs, timed or not, include those on the perfect crystal, but not any shared ones behind its elements' energies and its competing phases."]}}